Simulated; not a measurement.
{"formula": "HgBeTe2", "space_group": "I-42d", "property": "point defect", "of": {"defect": "interstitial Be"}, "method": {"name": "HSE06 supercell at one k-point, with the atoms held where r²SCAN+rVV10 left them after a search in PBEsol, and corrected for its size", "program": "VASP 6.6.1, with our DFT code for the band gap and the permittivities, and pydefect 0.10.1 for the correction", "known_error": "This sort of defect wasn't checked systematically, but donors' levels deeper than 0.1 eV were 0.3 eV from measured ones on average, and anion vacancies' 0.5 eV."}, "notes": ["Charges from +2 to 0 were calculated, in a supercell of 48 atoms whose images lie 11.3 Å apart. There, at one mean-value k-point, away from Γ, VASP relaxed seven defect structures with PBEsol, and then, with r²SCAN+rVV10, the best at each charge that the defect held. A relaxation stops, often at its first step in the second functional, once it is predicted to gain under 4 meV more in the first or 8 meV in the second, and that gain is counted. One that runs out of steps may have up to 50 meV left. The size correction (after Kumagai and Oba) uses a static permittivity of 14.5 to 15.0 by axis.", "Only its likeliest places were calculated, so a lower one may have been missed. Only the nearest neighbours are listed, so longer bonds may be left out.", "The remaining notes are on the crystal's structure and ground state.", "The gap in r²SCAN+rVV10 is typically 20 to 30% too narrow, by our tests.", "With spin–orbit coupling a gap in r²SCAN+rVV10 is usually too narrow, so it needn't be nearer the real one than the gap without."], "caution": "Some of these results are doubtful; see the notes after them.", "structure": {"cell": {"a": 6.127, "c": 11.804}, "sites": [["Hg", "4a", 0, 0, 0], ["Be", "4b", 0, 0, 0.5], ["Te", "8d", 0.3021, 0.25, 0.125]], "relaxed_in": "r²SCAN+rVV10", "starting_structure": "a calculated one from the Alexandria database"}, "values": {"host_band_gap_eV": 1.91, "stable_charges": [2, 0], "further_charges_may_be_stable": true, "transition_levels": [{"charges": "+2/0", "above_valence_band_eV": 0.86, "below_conduction_band_eV": 1.05}]}, "ground_state": {"method": "r²SCAN+rVV10", "program": "our DFT code", "energy_above_hull_meV_per_atom": 13, "magnetic_order": "none"}, "notes_on_the_results": {"notes": ["VASP then ran HSE06 on three of the defect's structures and on the perfect cell, with the atoms held. Those are the states that were stable in r²SCAN or might become so, and the hybrid hasn't tested any other charge. The valence-band top is the perfect cell's highest level, moved by r²SCAN's step from its k-point to the true top, and the gap of 1.9 eV is HSE06's by our DFT code. These values leave out spin–orbit coupling, which narrows the ground state's gap by 0.27 eV.", "As the Fermi level rises through the gap, the defect's charge goes from +2 to 0. (+2/0) lies 0.86 eV above the valence-band top and 1.05 eV below the conduction-band bottom. It takes more than one electron at once (negative U), and there the charge +1 lies 0.29 eV higher. No negative state was found to be stable in the gap.", "Counting from the valence-band top, the study from r²SCAN+rVV10's energies, in the same gap, has (+2/0) at 0.74 eV.", "At a charge of +2, it has 3 Te at 2.41 Å, 2 Be at 2.71 Å and 1 Hg at 2.84 Å. At a charge of 0, it has 1 Hg at 2.21 Å and 3 Te at 2.43 to 2.50 Å, and one Hg atom has moved 1.6 Å away from it.", "No run was made at a negative charge, since the search stops where PBEsol shows no level of the defect's own for more electrons, so such a state isn't ruled out."]}, "run_times": {"this_property": ["Our DFT code, r²SCAN single point, 2 runs (8 atoms): 9 s (75 k-points) and 15 s (200 k-points) on 4 vCPUs (AMD EPYC).", "Our DFT code, r²SCAN single point with band energies, 3 runs (8 atoms): from 8 s (5×5×5 k-mesh, bands at 4 k-points) to 14 s (75 k-points, bands at 19 k-points) on 4 vCPUs (AMD EPYC), summing to 36 s.", "Our DFT code, HSE06 single point with band energies (8 atoms, 75 k-points, bands at 3 k-points): 49 s on 16 vCPUs (AMD EPYC).", "Our DFT code, r²SCAN DFPT Γ-point phonons, permittivity and Born charges with their ground state (8 atoms, 5×5×5 k-mesh, 7×7×7 k-mesh for the density and further k-points of its own for the field's response): 84 s on 16 vCPUs (AMD EPYC).", "pydefect, finite-size charge corrections, 9 runs: 2 to 3 s each on 4 vCPUs, summing to 20 s.", "Its runs, timed or not, include those on the perfect crystal, and the semilocal search for the defect's structures."]}}